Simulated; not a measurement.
{"formula": "ScB2C2", "space_group": "Pbam", "property": "surface energy and work function", "of": {"face": "(0 0 1)", "terminations": ["Sc, with B2C2 at 1.72 Å beneath it as cut", "B2C2, with Sc at 1.72 Å beneath it as cut"]}, "method": {"name": "r²SCAN on a slab", "program": "dft", "known_error": "In our r²SCAN tests, work functions were 0.2 eV too low on average and up to 0.7 (37 faces of 16 crystals), and five elements' mean surface energies within 21% of measurement; compounds' are untested."}, "notes": ["The surface stress is rough: in our test on one face of a metal, it went from 0.8 to 1.9 N/m with the mesh and the thickness.", "The cut breaks 29.9 Sc–B (2.52 to 2.55 Å) and 22.4 Sc–C (2.42 to 2.53 Å) bonds per nm², for the two new faces together.", "The slab's two sides differ, so its energy and stress are their means, and any pair of numbers is in the order of the terminations.", "The slab is bare and stoichiometric. A learned potential (PET-OMat) chose its cut and starting positions, from which r²SCAN relaxed it, with its middle held. A reconstruction may have been missed, and no other thickness was tried."], "values": {"mean_surface_energy_J_per_m2": 2.24, "work_function_eV": [3.84, 5.58], "mean_tensile_surface_stress_averaged_over_directions_N_per_m": 1.2, "outer_atoms_move_out_from_slab_middle_A": [{"Sc": -0.1}, {"B": -0.03, "C": -0.07}]}, "structure": {"cell": {"a": 5.266, "b": 10.171, "c": 3.446}, "sites": [["Sc", "4g", 0.1384, 0.1484, 0], ["B", "4h", 0.0131, 0.6888, 0.5], ["B", "4h", 0.1439, 0.9646, 0.5], ["C", "4h", 0.1074, 0.5447, 0.5], ["C", "4h", 0.2026, 0.8091, 0.5]], "relaxed_in": "r²SCAN", "starting_structure": "a calculated one from the Materials Project", "slab": {"atoms": 60, "thickness_A": 10.3, "surface_cell": {"a": 5.27, "b": 10.17, "gamma": 90.0}}}, "ground_state": {"method": "r²SCAN", "program": "dft", "energy_above_hull_meV_per_atom": 4, "magnetic_order": "none"}, "notes_on_the_results": {"notes": ["Another cut of this face gives 2.04 J/m²."]}, "run_times": {"this_property": ["The learned potential PET-OMat, first guess at the structure, which DFT may not use (20 atoms): 8 s on 4 vCPUs (Intel Xeon).", "The learned potential PET-OMat, screening and relaxations of candidate slabs, 4 runs: from 84 s (at most 112 atoms, 1 face) to 7.2 min (at most 112 atoms, 14 faces) on 16 vCPUs (AMD EPYC), summing to 16 min.", "r²SCAN relaxation in a fixed cell, 5 runs (cell with vacuum): from 16 s (20 atoms, 77 k-points, 6 steps) to 69 s (60 atoms, 28 k-points, 7 steps) on 16 vCPUs (AMD EPYC), summing to 3.9 min.", "r²SCAN single point, 9 runs: from 18 s (20 atoms, 1,248 k-points) to 67 s (40 atoms, 96 k-points, cell with vacuum) on 16 vCPUs (AMD EPYC), summing to 6.0 min.", "Together these used 7.0 vCPU-hours.", "These runs were for 5 cuts of its faces together."]}}